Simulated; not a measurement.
{"formula": "Sr3CuNb2O9", "space_group": "C2/m", "property": "phonon spectrum", "method": {"name": "harmonic phonons by finite displacements in r²SCAN", "program": "Our DFT code for the forces and phonopy 4.13 for the interpolation, with our own scripts for the force constants and sums", "known_error": "In our tests of r²SCAN, 11 of 136 crystals with a measured structure had an imaginary mode, and in 7 crystals whose lowest mode was at 20i to 73i cm⁻¹, VASP's lay within 9 cm⁻¹ of it."}, "notes": ["The force constants are from frozen waves at 8 distinct wavevectors, on a superlattice that is at least 11 Å across.", "Its magnetic state has less symmetry than its space group, as has any distortion that comes with it, which can split modes, and where it makes two kinds of one named point, the softer is listed.", "The LO–TO splitting is from Born charges and ε∞ found by perturbation theory in our DFT code with PBEsol+U, on the crystal as relaxed in PBEsol+U, with a U of 7 eV on Cu, so the longitudinal modes and the highest frequency are less sure than the rest.", "The optical frequencies at Γ are without the shift of the longitudinal modes.", "The zone's boundary is listed only where a wave doubles the cell.", "The dispersion's lines are in the reciprocal axes of the conventional cell, and run from Γ up to the wave that doubles the primitive cell. A point with * is interpolated, which is least sure for the lowest branches, and can make a real mode imaginary. At ζ = 0 the longitudinal modes have their shift for that direction. The moments make some equivalent directions unlike. Each line is only one of those, and its indices don't say which.", "A negative frequency is an imaginary one.", "Wavevectors q are in the reciprocal axes of the conventional cell.", "The remaining notes are on the crystal's structure and ground state.", "r²SCAN can choose the wrong magnetic order, or give one to a crystal that really has none."], "caution": "Some of these results are doubtful; see the notes after them.", "values": {"has_imaginary_modes": true, "most_imaginary_frequency_cm-1": -114, "most_imaginary_at": "q = (0, 0, 1/2)", "highest_frequency_cm-1": 850, "optical_frequencies_at_gamma_cm-1": [-79, -32, 62, 74, 75, 76, 82, 92, 100, 112, 113, 116, 124, 138, 143, 161, 182, 204, 225, 233, 262, 276, 282, 284, 287, 301, 305, 356, 373, 396, 412, 429, 435, 539, 540, 588, 604, 629, 645, 665, 833, 841], "highest_longitudinal_frequency_at_gamma_cm-1": 844, "frequencies_at_zone_boundary_cm-1": {"q = (0, 0, 1/2)": [-114, -113, -85, 49, 64, 77, 79, 80, 103, 106, 106, 112, 113, 126, 136, 146, 150, 165, 176, 186, 190, 198, 231, 259, 270, 279, 289, 315, 323, 334, 360, 402, 407, 420, 428, 438, 526, 541, 594, 628, 648, 667, 773, 820, 850], "q = (1, 0, 0)": [-100, 61, 65, 77, 85, 86, 91, 99, 101, 111, 112, 123, 138, 153, 159, 160, 166, 186, 189, 221, 227, 232, 235, 247, 268, 275, 315, 317, 339, 347, 364, 376, 382, 424, 436, 447, 516, 541, 586, 600, 667, 670, 783, 817, 831], "q = (1/2, 1/2, 0)": [-76, 62, 67, 69, 86, 88, 90, 99, 108, 110, 120, 137, 154, 155, 161, 170, 172, 184, 194, 205, 226, 228, 234, 242, 286, 296, 306, 326, 327, 346, 347, 377, 397, 422, 429, 442, 528, 539, 556, 622, 650, 678, 803, 813, 817], "q = (1/2, 1/2, 1/2)": [-47, 66, 68, 72, 81, 84, 95, 100, 105, 108, 125, 130, 143, 143, 160, 165, 180, 188, 203, 212, 228, 230, 252, 265, 275, 283, 299, 314, 318, 336, 360, 374, 389, 421, 426, 449, 530, 533, 573, 618, 650, 682, 781, 811, 826], "q = (1, 0, 1/2)": [57, 70, 77, 78, 85, 89, 94, 103, 104, 106, 120, 127, 129, 136, 149, 151, 157, 163, 195, 222, 230, 235, 240, 266, 279, 294, 295, 313, 320, 341, 364, 366, 372, 420, 438, 443, 525, 532, 588, 591, 668, 680, 750, 828, 831]}, "dispersion_cm-1": {"(ζ, 0, 0)": {"ζ = 0": [-79, -32, 0, 0, 0, 62, 75, 76, 82, 89, 100, 104, 112, 113, 124, 128, 143, 144, 176, 182, 225, 232, 233, 276, 282, 282, 287, 301, 305, 356, 373, 396, 399, 418, 435, 435, 539, 569, 588, 614, 629, 665, 760, 833, 842], "ζ = 1/2*": [-73, 37, 46, 58, 67, 77, 84, 91, 94, 99, 113, 117, 123, 135, 136, 141, 142, 172, 174, 217, 219, 228, 245, 251, 269, 274, 301, 305, 336, 353, 359, 391, 398, 417, 432, 444, 527, 551, 595, 598, 655, 666, 771, 824, 838], "ζ = 1": [-100, 61, 65, 77, 85, 86, 91, 99, 101, 111, 112, 123, 138, 153, 159, 160, 166, 186, 189, 221, 227, 232, 235, 247, 268, 275, 315, 317, 339, 347, 364, 376, 382, 424, 436, 447, 516, 541, 586, 600, 667, 670, 783, 817, 831]}, "(0, ζ, 0)": {"ζ = 0": [-73, -32, 0, 0, 0, 62, 74, 76, 80, 82, 92, 109, 112, 113, 116, 138, 143, 145, 161, 197, 204, 225, 262, 276, 282, 284, 287, 301, 305, 356, 373, 382, 409, 412, 429, 435, 540, 581, 588, 604, 629, 645, 781, 833, 841], "ζ = 1/2*": [53, 59, 63, 69, 71, 87, 88, 95, 106, 118, 124, 130, 141, 144, 162, 172, 175, 193, 196, 216, 219, 224, 227, 269, 287, 294, 304, 309, 325, 332, 360, 381, 389, 422, 431, 445, 529, 533, 566, 628, 636, 679, 804, 811, 818], "ζ = 1": [-100, 61, 65, 77, 85, 86, 91, 99, 101, 111, 112, 123, 138, 153, 159, 160, 166, 186, 189, 221, 227, 232, 235, 247, 268, 275, 315, 317, 339, 347, 364, 376, 382, 424, 436, 447, 516, 541, 586, 600, 667, 670, 783, 817, 831]}, "(0, 0, ζ)": {"ζ = 0": [-79, -32, 0, 0, 0, 62, 75, 75, 76, 82, 100, 105, 112, 113, 117, 124, 143, 155, 161, 182, 224, 225, 233, 262, 276, 282, 285, 287, 301, 356, 373, 396, 407, 416, 431, 435, 539, 544, 588, 629, 644, 665, 758, 833, 844], "ζ = 1/4*": [-102, -78, -66, 34, 41, 72, 77, 86, 89, 93, 102, 105, 113, 122, 123, 133, 136, 162, 170, 185, 213, 220, 242, 246, 271, 272, 284, 309, 318, 344, 366, 400, 410, 416, 427, 439, 532, 542, 592, 629, 646, 666, 765, 826, 847], "ζ = 1/2": [-114, -113, -85, 49, 64, 77, 79, 80, 103, 106, 106, 112, 113, 126, 136, 146, 150, 165, 176, 186, 190, 198, 231, 259, 270, 279, 289, 315, 323, 334, 360, 402, 407, 420, 428, 438, 526, 541, 594, 628, 648, 667, 773, 820, 850]}}, "density_of_states": {"bin_width_cm-1": 50, "percent_of_modes": [1, 15, 15, 10, 8, 8, 8, 5, 8, 0, 4, 3, 4, 3, 0, 2, 5], "percent_imaginary": 2.3}, "mean_frequency_cm-1": null, "zero_point_energy_meV_per_atom": null, "vibrational_entropy_J_per_K_mol_atoms": null, "isochoric_heat_capacity_J_per_K_mol_atoms": null}, "structure": {"cell": {"a": 10.028, "b": 5.549, "c": 6.986, "beta": 93.66}, "sites": [["Sr", "2a", 0, 0, 0], ["Sr", "4i", 0.3315, 0, 0.6717], ["Cu", "2c", 0, 0, 0.5], ["Nb", "4i", 0.3425, 0, 0.1806], ["O", "2b", 0, 0.5, 0], ["O", "4e", 0.25, 0.25, 0], ["O", "4i", 0.1992, 0, 0.3435], ["O", "8j", 0.0632, 0.2461, 0.6828]], "relaxed_in": "r²SCAN", "starting_structure": "a calculated one from the Materials Project"}, "ground_state": {"method": "r²SCAN", "program": "our DFT code", "energy_above_hull_meV_per_atom": 15, "magnetic_order": "antiferromagnetic"}, "notes_on_the_results": {"notes": ["There are imaginary modes at 7 of the 8 wavevectors that were calculated. The lowest calculated mode is 114i cm⁻¹ at q = (0, 0, 1/2). It has 100% of its kinetic energy on O. O moves furthest. So the crystal would distort at 0 K, unless zero-point motion prevents it. Heat can make such a structure stable, which harmonic phonons can't show.", "The sums over the modes don't count as values, since they need every mode to be real. With every imaginary mode, which is 2.3% of all, taken as a real one of the same size, the sums over the zone give a mean frequency of 302 cm⁻¹, a zero-point energy of 56.1 meV per atom, and at 298 K an entropy of 25.4 and a heat capacity of 20.2 J/(K·mol of atoms). The lowest gap in the spectrum runs from 449 to 516 cm⁻¹.", "The forces are those of its calculated antiferromagnetic order at 0 K.", "The remaining notes are on the crystal's structure and ground state.", "Without a U, the gap in r²SCAN of a compound with moments on an open d shell can be several times too narrow."]}, "run_times": {"this_property": ["Our DFT code, r²SCAN single point, 232 runs (spin-polarised): from 37 s (30 atoms, 72 k-points) to 4.9 min (60 atoms, 36 k-points) on 16 vCPUs, summing to 5.4 h.", "Our DFT code, PBEsol+U single point, 3 runs (30 atoms, spin-polarised): from 12 s (24 k-points) to 37 s (112 k-points) on 16 vCPUs (AMD EPYC), summing to 62 s.", "Our DFT code, PBEsol+U search for the lowest filling of the orbitals (30 atoms, 8 k-points, spin-polarised, light settings): 33 s on 4 vCPUs (AMD EPYC).", "Our DFT code, PBEsol+U relaxation (30 atoms, 24 k-points, spin-polarised, 6 steps): 25 s on 16 vCPUs (AMD EPYC).", "Our DFT code, PBEsol+U single point with band energies, 3 runs (30 atoms, 112 k-points, spin-polarised): from 48 s (bands at 30 k-points) to 70 s (bands at 112 k-points) on 16 vCPUs (AMD EPYC), summing to 3.0 min.", "Our DFT code, PBEsol+U DFPT permittivity and Born charges with their ground state (30 atoms, 45 k-points, further k-points of its own for the field's response, spin-polarised): 4.0 min on 16 vCPUs (AMD EPYC).", "phonopy, phonon spectrum and thermal properties from given force constants (15 atoms): 8 s on 4 vCPUs (AMD EPYC).", "phonopy, phonon density of states from given force constants (15 atoms): 4 s on 4 vCPUs (AMD EPYC).", "phonopy, phonon dispersion from given force constants (15 atoms): 2 s on 4 vCPUs (AMD EPYC).", "Together these used 89 vCPU-hours."]}}